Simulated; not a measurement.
{"formula": "C7H9BrCuN", "space_group": "C2/c", "property": "band gap under pressure", "method": {"name": "r²SCAN+rVV10, from cells of slightly less and more volume with the shape and atoms relaxed, at 0 K", "program": "dft", "known_error": "In our tests of r²SCAN on nine mostly stiff crystals without moments, the gap's dE/d ln V was on average 1.0 eV from the measured one and its dE/dP 7 meV per GPa, though a soft crystal's error per GPa can be many times that."}, "notes": ["The remaining notes are on the crystal's structure and ground state.", "r²SCAN binds monovalent Cu in halides too weakly against divalent Cu and the metal, by 0.3 to 0.5 eV for each Cu atom in our tests against measurement. So it makes the real CuCl, CuBr and CuI unstable, and halides with less Cu too stable.", "r²SCAN+rVV10 puts Cu's and Ag's filled d levels too high, so such a compound's gap is typically 0.6 to 1.1 eV too narrow, and can close."], "caution": "Some of these results are doubtful; see the notes after them.", "values": {"gap_slope_with_pressure_meV_per_GPa": null, "gap_slope_with_log_volume_eV": null, "least_direct_gap_slope_with_log_volume_eV": null, "hydrostatic_bulk_modulus_GPa": null}, "structure": {"cell": {"a": 13.174, "b": 14.903, "c": 7.913, "beta": 100.19}, "sites": [["N", "8f", 0.0973, 0.1874, 0.0525], ["H", "8f", 0.1116, 0.407, 0.3422], ["H", "8f", 0.0768, 0.3143, 0.5635], ["H", "8f", 0.0951, 0.2472, 0.287], ["H", "8f", 0.105, 0.1388, 0.8108], ["H", "8f", 0.0857, 0.4788, 0.1612], ["H", "8f", 0.2098, 0.3364, 0.6281], ["H", "8f", 0.163, 0.4201, 0.8887], ["H", "8f", 0.2138, 0.4495, 0.2478], ["H", "8f", 0.165, 0.2242, 0.5891], ["Cu", "8f", 0.0532, 0.0698, 0.1275], ["C", "8f", 0.1058, 0.2595, 0.1562], ["C", "8f", 0.1116, 0.1986, 0.8904], ["C", "8f", 0.1272, 0.345, 0.1024], ["C", "8f", 0.1348, 0.2811, 0.8244], ["C", "8f", 0.1347, 0.424, 0.2205], ["C", "8f", 0.1428, 0.3548, 0.9337], ["C", "8f", 0.1482, 0.2892, 0.6414], ["Br", "8f", 0.1326, 0.0396, 0.4344]], "relaxed_in": "r²SCAN+rVV10", "starting_structure": "a measured one from the Crystallography Open Database"}, "ground_state": {"method": "r²SCAN+rVV10", "program": "dft", "energy_above_hull_meV_per_atom": 156, "band_gap_eV": 1.47, "magnetic_order": "none"}, "notes_on_the_results": {"notes": ["Under pressure the structure rearranges, with atoms moving by up to 0.12 Å, so the numbers that follow may be far off, and don't count as results. With 2% less and more volume (steps of 0.02 in ln V), and the shape and atoms relaxed, the pressure changes by +0.29 and −0.23 GPa, which is a bulk modulus of 13.2 GPa. Each 1% of volume changes a by 0.47%, b by 0.28% and c by 0.17%, and the angles too. The r²SCAN+rVV10 gap changes by −11 meV when squeezed and by +18 meV when stretched, so dE/d ln V is 0.71 eV and dE/dP is −53.9 meV per GPa. The gap stays direct, so the least direct gap has nearly the same slope.", "Its elastic constants didn't settle whether the structure is mechanically stable, and these results are for it with its symmetry kept.", "The remaining notes are on the crystal's structure and ground state.", "Its volume ends 9% smaller than in the measured structure from which it began. The calculation leaves out thermal and zero-point expansion."]}, "run_times": {"this_property": ["r²SCAN+rVV10 relaxation in a fixed cell, 9 runs (76 atoms, 60 k-points): from 22 s (1 step) to 97 s (9 steps) on 16 vCPUs (AMD EPYC), summing to 10 min.", "r²SCAN+rVV10 single point with band energies, 3 runs (76 atoms, 12 k-points): from 22 s (bands at 40 k-points) to 26 s (bands at 35 k-points) on 16 vCPUs (AMD EPYC), summing to 73 s.", "Together these used 3.0 vCPU-hours."]}}